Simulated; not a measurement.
{"reaction": "AsEt3 + HF → AsEt2F + C2H6", "what": "Exchange of Et in triethylarsine with HF, in the gas", "ligands": {"Et": "ethyl"}, "about": "Each species is calculated as one uncharged molecule in vacuum, in its lowest form found, whatever its form in a real solid, liquid or vapour. Molecules are chosen to fill series, and some have never been made.", "series": ["Exchange of Et in MEt3 with HF, in the gas", "Exchange of X in AsX3 with HF, in the gas", "Exchange of Et in AsEt3 with a co-reactant, in the gas"], "method": {"program": "The DFT code, in Gaussian basis sets, with all electrons and scalar relativity (X2C).", "structures": "Shapes, conformers and spins were searched with the learned potential OrbMol-v2. The lowest few of each spin were then relaxed in PBE0-D3(BJ), which also gave the harmonic vibrations. That used x2c-TZVPPall on C and H, and the energies' basis on other atoms.", "energies": "Single points on those structures, each with a search for lower electronic states, in x2c-TZVPPall (quadruple zeta from K on) with added diffuse functions, and with no counterpoise correction. Open shells are unrestricted, and so is a singlet where that lowers it. Each species has the spin that is lowest in ωB97M-V, which is the main method. ωB97M(2) is a double hybrid.", "CCSD(T)": "On restricted Hartree–Fock orbitals, in x2c-TZVPPall, plus MP2's change on going to x2c-QZVPPall with added diffuse functions. Hf to Hg instead have cc-pwCVTZ-PP and cc-pwCVQZ-PP, with core potentials. The valence is correlated, with any shells just under it, and the rest is frozen. It isn't extrapolated to a complete basis.", "thermal_terms": "An ideal gas at 1 bar, of rigid rotors with PBE0-D3(BJ)'s unscaled harmonic vibrations. The entropy of modes under about 100 cm⁻¹ is damped by Grimme's formula. Only one conformer counts, so entropies and free energies of floppy molecules are rough. All the methods share these terms, and the spin–orbit shift.", "charges_and_bond_orders": "Intrinsic charges and spin populations come from the DFT code's own form of intrinsic atomic orbitals, and bond orders are Wiberg–Mayer indices in similar orbitals.", "spin_orbit_coupling": "Only degenerate radicals' first-order lowering is counted, from their PBE0 orbitals, or for a free atom from the DFT code's built-in PBE atom."}, "check_against_measurements": "On 30 measured exchange enthalpies (nearly all the mean, per ligand, of replacing all of a centre's halides, methyls or hydrides with HF or water), ωB97M-V is off by a mean of 5 kJ/mol (11%), and passes the marks that were set beforehand. Its changes between like molecules are 19% off, and 58 of the 58 clear ones have the right sign. The other methods' mean errors are PBE0-D3(BJ) 15% on 32, r²SCAN-D4 10% on 32, ωB97M(2) 9.7%, CCSD(T) 7.6%. Cases that the two ωB97M functionals were probably fitted to don't count for those.", "check_of_the_search": "Of 139 random reactions that were searched again, with 2.5 times the effort and other random starts, 0 of 263 species and 2 of 32 saddles came out over 4 kJ/mol lower. The largest fall in a barrier was 41 kJ/mol (13%). The reaction enthalpies moved by a mean of 0.1 kJ/mol (0.04%). That leaves out 1 whose repeat hadn't ended.", "products_less_reactants": {"enthalpy_at_298_K_kJ_per_mol": {"ωB97M-V": -55.5, "PBE0-D3(BJ)": -46.7, "r²SCAN-D4": -59.6, "ωB97M(2)": -51.6, "CCSD(T)": -39.9}, "agreement": "The 5 values agree on its sign. They span 20 kJ/mol, or 35% of ωB97M-V's.", "its_parts_kJ_per_mol": {"ωB97M-V electronic energy": -56.7, "spin–orbit shift": 0.0, "PBE0-D3(BJ) zero-point energy": 3.9, "heating to 298 K": -2.7}, "PBE0-D3(BJ)_entropy_at_298_K_J_per_mol_K": 17, "ωB97M-V_Gibbs_energy_at_1_bar_kJ_per_mol": {"298 K": -60, "500 K": -64, "700 K": -67}, "D3(BJ)_dispersion's_part_of_PBE0's_value_kJ_per_mol": 10.6}, "barrier": {"path": "One step, in the reactant's spin, in which one molecule of the co-reactant binds to the centre, and passes a hydrogen to the leaving ligand's donor atom. No other mechanism was searched, and one may be faster. Any complex of the two reactants isn't calculated here. Where a Lewis acid meets a base such as NH3 or H2O, the barrier from their complex can be higher by 100 kJ/mol or more.", "search": "It's the lowest found in 32 tries with the learned potential OrbMol-v2, refined in PBE0-D3(BJ). Only the potential's own saddle, which lies close by, was followed downhill to both sides.", "check_against_measurements": "This kind of step is unchecked, as the check had no such case. A check on 9 measured activation energies (of β-hydride elimination from alkyls of B, Al and Ga, and of the decay of SiH4, Si2H6 and GeH4) missed its marks, as only 5 gave a saddle in PBE0. With ωB97M-V added for such saddles, 9 of the same cases give one, and ωB97M-V is off by a mean of 10 kJ/mol (6.3%), and most on Si2H6, whose saddle lies under its products. Its changes between like molecules are 83% off, and too few are clear for a verdict.", "from_the_separate_reactants_to_the_saddle_without_tunnelling": {"enthalpy_at_298_K_kJ_per_mol": {"ωB97M-V": 194.5, "PBE0-D3(BJ)": 190.5, "r²SCAN-D4": 176.0, "ωB97M(2)": 203.9, "CCSD(T)": 214.7}, "agreement": "The 5 values agree on its sign. They span 39 kJ/mol, or 20% of ωB97M-V's.", "its_parts_kJ_per_mol": {"ωB97M-V electronic energy": 202.1, "spin–orbit shift": 0.0, "PBE0-D3(BJ) zero-point energy": -2.6, "heating to 298 K": -5.0}, "PBE0-D3(BJ)_entropy_at_298_K_J_per_mol_K": -139, "ωB97M-V_Gibbs_energy_at_1_bar_kJ_per_mol": {"298 K": 236, "500 K": 264, "700 K": 292}, "D3(BJ)_dispersion's_part_of_PBE0's_value_kJ_per_mol": -7.8}, "saddle_in_PBE0-D3(BJ)": {"imaginary_wavenumber_cm⁻¹": 761, "breaking": [{"bond": "F–H", "length_Å": 1.367, "order": 0.2}, {"bond": "As–C", "length_Å": 2.452, "order": 0.34}], "forming": [{"bond": "C–H", "length_Å": 1.24, "order": 0.54}, {"bond": "As–F", "length_Å": 2.23, "order": 0.22}], "moving_hydrogen's_intrinsic_charge_e": 0.29, "centre's_intrinsic_charge_e": 0.82, "atoms_Å": "As 0.000 0.000 0.000; C 0.524 -2.586 -1.300; C 1.209 -1.383 -0.675; H -0.143 -3.090 -0.597; H 1.265 -3.319 -1.627; H -0.054 -2.280 -2.171; H 1.823 -1.680 0.181; H 1.839 -0.879 -1.407; C 0.545 -0.705 2.675; C -0.513 -1.037 1.632; H 1.544 -1.024 2.366; H 0.331 -1.203 3.624; H 0.590 0.368 2.875; H -1.497 -0.713 1.972; H -0.554 -2.109 1.431; C -3.104 0.509 -0.096; C -2.271 -0.595 -0.709; H -2.721 0.828 0.875; H -4.137 0.184 0.053; H -3.119 1.385 -0.745; H -2.205 -1.495 -0.106; H -2.691 -0.909 -1.674; F -0.323 0.300 -2.186; H -1.306 -0.198 -1.378"}}, "rates": {"method": "Transition-state theory for this one path, with no tunnelling or recrossing, for a free precursor molecule in 100 Pa of the co-reactant. It's capped where the step or its reverse would outrun the collisions of hard spheres 5 Å across. Where the two bind by over about 90 kJ/mol, most of the precursor can be held as their complex, and reacts more slowly than this. It's the forward rate alone, in the high-pressure limit, so a small molecule at a reactor's pressure can be far slower, and a surface far faster. The rates aren't checked against measurements, and an error of 10 kJ/mol changes one 8-fold at 300 °C. The methods share their entropies, whose error can be tenfold too, and isn't in the spread.", "200 °C": {"log10_of_the_rate_per_s": {"ωB97M-V": -18.7, "PBE0-D3(BJ)": -18.3, "r²SCAN-D4": -16.7, "ωB97M(2)": -19.8, "CCSD(T)": -21.0}, "spread_across_methods_in_powers_of_ten": 4.3, "in_ωB97M-V": {"set_by": "the saddle", "ΔH_kJ_per_mol": 194, "log10_of_the_prefactor_of_exp(−ΔH/RT)_per_s": 2.7}}, "300 °C": {"log10_of_the_rate_per_s": {"ωB97M-V": -14.9, "PBE0-D3(BJ)": -14.6, "r²SCAN-D4": -13.2, "ωB97M(2)": -15.8, "CCSD(T)": -16.8}, "spread_across_methods_in_powers_of_ten": 3.5, "in_ωB97M-V": {"set_by": "the saddle", "ΔH_kJ_per_mol": 194, "log10_of_the_prefactor_of_exp(−ΔH/RT)_per_s": 2.8}}, "400 °C": {"log10_of_the_rate_per_s": {"ωB97M-V": -12.2, "PBE0-D3(BJ)": -11.9, "r²SCAN-D4": -10.8, "ωB97M(2)": -13.0, "CCSD(T)": -13.8}, "spread_across_methods_in_powers_of_ten": 3.0, "in_ωB97M-V": {"set_by": "the saddle", "ΔH_kJ_per_mol": 194, "log10_of_the_prefactor_of_exp(−ΔH/RT)_per_s": 2.9}}}, "species": [{"species": "AsEt3", "name": "triethylarsine", "formula": "C6H15As", "spin": "singlet", "starts_relaxed": {"by the learned potential": 32, "by DFT, until clearly higher": 3}, "in_PBE0-D3(BJ)": {"bonds_to_the_centre": [{"ligand": "Et", "count": 3, "distances_Å": {"As–C": 1.973}, "bond_order": 0.96, "relaxed_force_constant_N_per_m": 236, "ligand's_intrinsic_charge_e": -0.17}], "angles_degrees": {"C–As–C": [97]}, "centre's_charge_e": {"intrinsic": 0.51, "Bader": 0.85}, "dipole_moment_D": 1.09, "highest_filled_level_eV": -6.38, "orbital_gap_eV": 6.25, "zero_point_energy_kJ_per_mol": 517.4, "entropy_at_298_K_J_per_mol_K": 426, "strongest_harmonic_infrared_bands_[cm⁻¹,km/mol]": [[578, 29], [1494, 36], [3044, 169], [3109, 65], [3122, 105]], "atoms_Å": "As 0.000 0.000 0.000; C 1.709 -0.875 -2.191; C 1.211 -1.319 -0.828; H 0.887 -0.755 -2.900; H 2.402 -1.604 -2.619; H 2.231 0.082 -2.130; H 0.684 -2.275 -0.888; H 2.049 -1.449 -0.139; C 0.626 -1.063 2.639; C -0.471 -1.069 1.590; H 1.550 -1.504 2.259; H 0.334 -1.635 3.524; H 0.858 -0.046 2.964; H -1.389 -0.639 1.994; H -0.702 -2.086 1.262; C -2.827 0.333 -0.620; C -1.599 -0.439 -1.067; H -3.097 0.096 0.412; H -3.694 0.100 -1.243; H -2.659 1.411 -0.675; H -1.764 -1.519 -1.008; H -1.357 -0.202 -2.106"}}, {"species": "HF", "name": "hydrogen fluoride", "formula": "HF", "smiles": "F", "spin": "singlet"}, {"species": "AsEt2F", "name": "diethylfluoroarsine", "formula": "C4H10AsF", "spin": "singlet", "starts_relaxed": {"by the learned potential": 32, "by DFT, until clearly higher": 3}, "in_PBE0-D3(BJ)": {"bonds_to_the_centre": [{"ligand": "Et", "count": 2, "distances_Å": {"As–C": 1.958}, "bond_order": 0.95, "relaxed_force_constant_N_per_m": 241, "ligand's_intrinsic_charge_e": -0.16}, {"ligand": "F", "count": 1, "distances_Å": {"As–F": 1.77}, "bond_order": 0.66, "relaxed_force_constant_N_per_m": 359, "ligand's_intrinsic_charge_e": -0.55}], "angles_degrees": {"C–As–C": [97], "C–As–F": [96]}, "centre's_charge_e": {"intrinsic": 0.88, "Bader": 1.23}, "dipole_moment_D": 2.45, "highest_filled_level_eV": -7.01, "orbital_gap_eV": 6.57, "zero_point_energy_kJ_per_mol": 350.0, "entropy_at_298_K_J_per_mol_K": 388, "strongest_harmonic_infrared_bands_[cm⁻¹,km/mol]": [[635, 74], [1495, 27], [3046, 90], [3117, 41], [3130, 42]], "atoms_Å": "As 0.000 0.000 0.000; C 2.076 -1.612 1.213; C 0.611 -1.669 0.821; H 2.706 -1.435 0.339; H 2.268 -0.809 1.928; H 2.400 -2.548 1.672; H -0.030 -1.833 1.694; H 0.414 -2.474 0.110; C -2.405 0.307 -1.585; C -1.728 -0.665 -0.636; H -3.367 -0.080 -1.927; H -1.787 0.485 -2.467; H -2.588 1.272 -1.108; H -1.550 -1.633 -1.109; H -2.335 -0.838 0.259; F 0.855 -0.229 -1.533"}}, {"species": "C2H6", "name": "ethane", "formula": "C2H6", "smiles": "CC", "spin": "singlet"}], "run_times": ["search over shapes, conformers and spins, with the learned potential OrbMol-v2, 4 runs (2 to 22 atoms): 10 to 141 s each on 4 vCPUs (AMD EPYC, Intel Xeon).", "PBE0-D3(BJ) relaxations and vibrations, in the DFT code, 2 runs (16 to 22 atoms): 87 to 126 s each on 8 vCPUs (AMD EPYC).", "single points in four functionals, with PBE0's charges and bond orders, in the DFT code, 3 runs (16 to 24 atoms): 50 to 96 s each on 8 vCPUs (AMD EPYC).", "PBE0-D3(BJ) relaxations and vibrations, in the DFT code, 2 runs (2 to 8 atoms): 4 to 12 s each on 4 vCPUs (AMD EPYC).", "single points in four functionals, with PBE0's charges and bond orders, in the DFT code, 2 runs (2 to 8 atoms): 9 to 19 s each on 4 vCPUs (AMD EPYC).", "CCSD(T) in a triple-zeta basis, and MP2 in a quadruple-zeta one, in the DFT code, 2 runs (22 to 24 atoms): 159 to 332 s each on 32 vCPUs (AMD EPYC).", "CCSD(T) in a triple-zeta basis, and MP2 in a quadruple-zeta one, in the DFT code, 2 runs (2 to 8 atoms): 3 to 8 s each on 4 vCPUs (AMD EPYC).", "CCSD(T) in a triple-zeta basis, and MP2 in a quadruple-zeta one, in the DFT code (16 atoms): 111 s on 16 vCPUs (AMD EPYC).", "search for the saddle point, with the learned potential OrbMol-v2 (24 atoms): 498 s on 4 vCPUs (AMD EPYC).", "PBE0-D3(BJ) saddle search and vibrations, in the DFT code (24 atoms): 88 s on 8 vCPUs (AMD EPYC)."]}